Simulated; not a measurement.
{"formula": "LaSi2P6", "space_group": "Cmc2_1", "property": "surface energy and band edges", "of": {"face": "(1 1 0)", "terminations": ["2 P, with LaSiP at 0.32 Å beneath it as cut", "P, with 2 P at 0.50 Å beneath it as cut"]}, "method": {"name": "r²SCAN on a slab, with HSE06 for the band edges that are marked so", "program": "dft", "known_error": "In our tests on ten faces, ionisation energies were on average 0.4 eV off in HSE06 and 0.8 in r²SCAN, and up to 1.1 and 1.7 too low (MgO), and seven faces' affinities 0.3 and 0.4 eV off on average, and up to 0.9 and 1.2; the surface energy is untested."}, "notes": ["The band edges given are the crystal's own.", "Broken Si–P and P–P bonds may be left dangling, and a face that rebonds can have a far lower energy and other band edges.", "The surface stress is rough: in our test on one face of a metal, it went from 0.8 to 1.9 N/m with the mesh and the thickness.", "The slab's two sides differ, so its energy and stress are their means, and any pair of numbers is in the order of the terminations.", "The slab is bare and stoichiometric. A learned potential (PET-OMat) chose its cut and starting positions, from which r²SCAN relaxed it, with its middle held. A reconstruction may have been missed."], "caution": "Some of these results are doubtful; see the notes after them.", "structure": {"cell": {"a": 10.183, "b": 28.373, "c": 10.474}, "sites": [["La", "4a", 0, 0.0413, 0], ["La", "4a", 0, 0.234, 0.4611], ["La", "4a", 0, 0.31, 0.9804], ["La", "4a", 0, 0.4187, 0.575], ["Si", "8b", 0.1608, 0.0807, 0.3981], ["Si", "8b", 0.1707, 0.4336, 0.2164], ["Si", "8b", 0.1712, 0.1785, 0.1899], ["Si", "8b", 0.1772, 0.1649, 0.8569], ["P", "4a", 0, 0.0429, 0.2981], ["P", "4a", 0, 0.0774, 0.7182], ["P", "4a", 0, 0.1554, 0.7239], ["P", "4a", 0, 0.2267, 0.1732], ["P", "4a", 0, 0.3173, 0.6979], ["P", "4a", 0, 0.3455, 0.3666], ["P", "4a", 0, 0.4257, 0.9362], ["P", "4a", 0, 0.4683, 0.113], ["P", "8b", 0.1537, 0.0478, 0.5964], ["P", "8b", 0.1553, 0.3547, 0.223], ["P", "8b", 0.1604, 0.458, 0.8238], ["P", "8b", 0.1653, 0.2669, 0.6898], ["P", "8b", 0.1995, 0.4707, 0.4014], ["P", "8b", 0.2035, 0.156, 0.3953], ["P", "8b", 0.2053, 0.1233, 0.0386], ["P", "8b", 0.2063, 0.2415, 0.8851]], "relaxed_in": "r²SCAN", "starting_structure": "a calculated one from the Materials Project", "slab": {"atoms": 216, "thickness_A": 28.8, "surface_cell": {"a": 10.47, "b": 15.07, "gamma": 90.0}}}, "values": {"mean_surface_energy_J_per_m2": 0.93, "ionisation_energy_eV": [5.25, 5.15], "electron_affinity_eV": [4.16, 4.06], "ionisation_energy_hse06_eV": [5.52, 5.25], "electron_affinity_hse06_eV": [4.07, 3.79], "work_function_eV": [4.86, 4.76], "mean_tensile_surface_stress_averaged_over_directions_N_per_m": 0.8, "outer_atoms_move_out_from_slab_middle_A": [{"P": 0.32}, {"P": -0.02}]}, "ground_state": {"method": "r²SCAN", "program": "dft", "energy_above_hull_meV_per_atom": 0, "magnetic_order": "none"}, "notes_on_the_results": {"notes": ["Relaxing forms new Si–P bonds of 2.39 Å in place of severed ones.", "It moves P atoms by up to 1.3 Å, so the values are of a face that has rearranged, and may no longer end as it was cut.", "The slab has next to no gap, because its faces have states of their own or charge passes between them. Moments or a larger reconstruction could open a gap and lower the energy.", "HSE06 was run on a mesh that is coarse for a slab with no gap, so its band edges are less sure.", "The cut breaks 7.0 La–P (3.03 to 3.54 Å), 3.8 Si–P (2.22 to 2.30 Å) and 1.3 P–P (2.19 to 2.21 Å) bonds per nm², for the two new faces together.", "Another cut of this face gives 0.9 J/m², as the mean of its two sides.", "The remaining notes are on the crystal's structure and ground state.", "At its size, the gap in r²SCAN is typically 20 to 40% too narrow, by our tests, and can be under half the real one."]}, "run_times": {"this_property": ["The learned potential PET-OMat, first guess at the structure, which DFT may not use (72 atoms): 11 s on 4 vCPUs (Intel Xeon).", "The learned potential PET-OMat, screening and relaxations of candidate slabs, 7 runs: from 7 s (at most 128 atoms) to 5.8 min (at most 200 atoms, 1 face) on 16 vCPUs, summing to 18 min.", "r²SCAN relaxation in a fixed cell, 2 runs (4 k-points, cell with vacuum): 41 s (72 atoms, 6 steps) and 4.5 min (144 atoms, 9 steps) on 16 vCPUs.", "r²SCAN single point (72 atoms, 9 k-points, cell with vacuum): 70 s on 4 vCPUs (Intel Xeon 6975P-C).", "r²SCAN single point (72 atoms, 3×3×3 k-mesh): 4 s on one H100 GPU.", "r²SCAN single point, 3 runs: from 51 s (72 atoms, 24 k-points) to 3.8 min (72 atoms, 180 k-points) on 16 vCPUs (AMD EPYC), summing to 6.1 min.", "r²SCAN relaxation in a fixed cell, 8 runs (cell with vacuum): from 2.2 min (144 atoms, 2 k-points, 9 steps) to 7.5 min (216 atoms, 6 k-points, 7 steps) on 16 vCPUs (AMD EPYC), summing to 34 min.", "r²SCAN relaxation in a fixed cell, 2 runs (216 atoms, cell with vacuum): 5.0 min (8 k-points, 6 steps) and 10 min (12 k-points, 9 steps) on 32 vCPUs (AMD EPYC).", "r²SCAN single point, 25 runs: from 15 s (72 atoms, 4 k-points, cell with vacuum) to 6.0 min (144 atoms, 18 k-points, cell with vacuum) on 16 vCPUs (AMD EPYC), summing to 55 min.", "r²SCAN single point, 5 runs (216 atoms, cell with vacuum): from 5.2 min to 11 min (both of those: 18 k-points) on 32 vCPUs, summing to 40 min.", "r²SCAN single point with band energies, 5 runs: from 14 s (72 atoms, 6 k-points, bands at 1 k-point) to 10 min (216 atoms, 6 k-points, bands at 14 k-points, cell with vacuum) on 16 vCPUs (AMD EPYC), summing to 21 min.", "r²SCAN single point with band energies (216 atoms, 24 k-points, bands at 14 k-points, cell with vacuum): 13 min on 32 vCPUs (AMD EPYC).", "HSE06 single point with band energies (72 atoms, 6 k-points, bands at 3 k-points): 90 s on 32 vCPUs (AMD EPYC).", "HSE06 single point, 5 runs (cell with vacuum): from 96 s (72 atoms, 4 k-points) to 15 min (144 atoms, 4 k-points) on 16 vCPUs (AMD EPYC), summing to 44 min.", "Together these used 86 vCPU-hours and 4 s of an H100.", "These runs were for 7 cuts of its faces together."]}}